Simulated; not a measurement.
{"formula": "BaTi2P2O", "space_group": "P4/mmm", "property": "magnetic moments under pressure", "method": {"name": "r²SCAN, from cells of slightly less and more volume with the shape and atoms relaxed, at 0 K", "program": "dft", "known_error": "In our tests of r²SCAN on three strongly magnetic metals, the net moment's fall with pressure was within 12% of the measured one in two of them, but three times too small in YFe₂, and in 29 crystals whose d ln m/d ln V was 1 or more, another meta-GGA found no magnetic order in half, and typically differed by a factor of two in the rest."}, "caution": "The crystal's structure or ground state is in some doubt; see the notes after the results.", "values": {"log_moment_slope_with_log_volume": 1.64, "hydrostatic_bulk_modulus_GPa": 76.8}, "structure": {"cell": {"a": 4.003, "c": 7.136}, "sites": [["Ba", "1a", 0, 0, 0], ["Ti", "2e", 0, 0.5, 0.5], ["P", "2h", 0.5, 0.5, 0.2645], ["O", "1b", 0, 0, 0.5]], "relaxed_in": "r²SCAN", "starting_structure": "a calculated one from the Alexandria database"}, "ground_state": {"method": "r²SCAN", "program": "dft", "energy_above_hull_meV_per_atom": 46, "magnetic_order": "antiferromagnetic"}, "notes_on_the_results": {"notes": ["With 2% less and more volume (steps of 0.02 in ln V), and the shape and atoms relaxed, in the same magnetic order, the pressure changes by +1.59 and −1.48 GPa, which is a bulk modulus of 76.8 GPa. Each 1% of volume changes a by 0.18% and c by 0.64%.", "The integral of the spin density's size, which is 0.23 μB per atom, changes by −3.62% when squeezed and by +2.93% when stretched, so d ln m/d ln V is 1.64.", "The remaining notes are on the crystal's structure and ground state.", "DFT often gives a metal weak moments that the real one lacks, so this one's may not be real.", "In its magnetic order, a distortion shifts atoms by up to 0.02 Å, which is averaged out in the structure that is given."]}, "run_times": {"this_property": ["r²SCAN relaxation in a fixed cell, 5 runs (24 atoms, 200 k-points, spin-polarised): from 26 s (1 step) to 62 s (5 steps) on 16 vCPUs (Intel Xeon), summing to 2.9 min."]}}